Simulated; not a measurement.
{"formula": "Cu2TiSe3", "space_group": "C2/m", "property": "point defect", "of": {"defect": "Se vacancy", "site": ["Se", "4i", 0.4172, 0, 0.6409]}, "method": {"name": "HSE06 supercell at one k-point, with the atoms held where r²SCAN left them after a search in PBEsol, and corrected for its size", "program": "VASP 6.6.1, with our DFT code for the band gap and the permittivities, and pydefect 0.10.1 for the correction", "known_error": "Seven anion vacancies' levels were 0.5 eV from measured ones on average."}, "notes": ["Charges from +2 to −2 were calculated, in a supercell of 48 atoms whose images lie 10.1 Å apart. There, at one mean-value k-point, away from Γ, VASP relaxed twelve defect structures with PBEsol, and then, with r²SCAN, the best at each charge that the defect held. A relaxation stops, often at its first step in the second functional, once it is predicted to gain under 4 meV more in the first or 8 meV in the second, and that gain is counted. One that runs out of steps may have up to 50 meV left. The size correction (after Kumagai and Oba) uses a static permittivity of 12 to 31 by axis, from our DFT code's perturbation theory with r²SCAN. That functional gives this crystal a direct gap of only 0.47 eV, so the permittivity is a rough one, from a coarse k-mesh that avoids the points of high symmetry. Of three sites it is on the one that is lowest at a charge of +2, by 0.12 and 0.41 eV in PBEsol. Its other charges were started only there, and on another site its levels may differ.", "The remaining notes are on the crystal's structure and ground state.", "r²SCAN puts Cu's and Ag's filled d levels too high, so such a compound's gap is typically 0.6 to 1.1 eV too narrow, and can close."], "caution": "Some of these results are doubtful; see the notes after them.", "values": {"host_band_gap_eV": 0.84, "stable_charges": [1, 0], "further_charges_may_be_stable": true, "transition_levels": [{"charges": "+1/0", "above_valence_band_eV": null, "below_conduction_band_eV": null}]}, "structure": {"cell": {"a": 18.724, "b": 3.758, "c": 6.691, "beta": 95.09}, "sites": [["Cu", "4i", 0.0418, 0, 0.1635], ["Cu", "4i", 0.2898, 0, 0.5626], ["Ti", "4i", 0.3532, 0, 0.9427], ["Se", "4i", 0.0901, 0, 0.8431], ["Se", "4i", 0.2448, 0, 0.2107], ["Se", "4i", 0.4172, 0, 0.6409]], "relaxed_in": "r²SCAN", "starting_structure": "a calculated one, made by putting other elements into a structure from the Materials Project or the Crystallography Open Database and relaxing it with the learned potential PET-OMat"}, "ground_state": {"method": "r²SCAN", "program": "our DFT code", "energy_above_hull_meV_per_atom": 0, "magnetic_order": "none"}, "notes_on_the_results": {"notes": ["VASP then ran HSE06 on four of the defect's structures and on the perfect cell, with the atoms held. Those are the states that were stable in r²SCAN or might become so, and the hybrid hasn't tested any other charge. The valence-band top is the perfect cell's highest level, moved by r²SCAN's step from its k-point to the true top, and the gap of 0.8 eV is HSE06's by our DFT code.", "As the Fermi level rises through the gap, the defect's charge goes from +1 to 0. (+1/0) isn't settled: at a charge of 0, a further electron may well be held like the one before it, but this method can't show by how much. It isn't known whether the defect can turn negative.", "Counting from the valence-band top, the study from r²SCAN's energies, in the same gap, has (+2/+1) at 0.40 eV; (+1/0) at 0.65 eV; (0/−1) at 0.76 eV.", "At a charge of +1, with one unpaired electron and 86% of the atoms' spin on one Ti, its 3 nearest Cu (at first 2.38 Å away) move about 0.4 Å outwards, and its nearest Ti (at first 2.44 Å away) moves about 0.4 Å outwards.", "These further numbers aren't settled. By HSE06's own states, at +2, +1, 0 and −1, (+1/0) lies 0.14 eV inside the conduction band."]}, "run_times": {"this_property": ["Our DFT code, r²SCAN single point (12 atoms, 36 k-points): 9 s on 4 vCPUs (Intel Xeon).", "Our DFT code, HSE06 single point with band energies (12 atoms, 80 k-points, bands at 4 k-points): 4.3 min on 16 vCPUs (AMD EPYC).", "Our DFT code, HSE06 single point (12 atoms, 80 k-points): 3.1 min on 16 vCPUs (AMD EPYC).", "Our DFT code, r²SCAN single point with band energies (12 atoms, 135 k-points, bands at 4 k-points): 23 s on 4 vCPUs (Intel Xeon).", "Our DFT code, r²SCAN DFPT permittivity and Born charges with their ground state (12 atoms, 36 k-points): 3.6 min on 16 vCPUs (AMD EPYC).", "Our DFT code, r²SCAN DFPT Γ-point phonons with their ground state (12 atoms, 36 k-points): 16 min on 16 vCPUs (AMD EPYC).", "pydefect, finite-size charge corrections, 16 runs: 2 to 3 s each on 4 vCPUs (AMD EPYC), summing to 40 s.", "Its runs, timed or not, include those on the perfect crystal, and the semilocal search for the defect's structures."]}}